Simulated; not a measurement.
{"formula": "Sr2CaSnTe4", "space_group": "P2/m", "property": "effective masses", "method": {"name": "r²SCAN+rVV10 without spin–orbit coupling or phonons, as the bare bands' conductivity masses, averaged over each edge's carriers at 300 K", "program": "The DFT code and BoltzTraP2 26.3.1", "known_error": "In our tests against HSE06 with spin–orbit coupling, r²SCAN's mean masses were 8% off for the electrons of 12 semiconductors and 13% off for the holes of nine, which were mostly too light."}, "notes": ["A carrier's mass is the harmonic mean over directions.", "The distance to the next band is the least at one k-point, among the states within 0.1 eV of the edge.", "Spin–orbit coupling on its heavy atoms can change the masses markedly.", "Coordinates of k are in the reciprocal axes of the conventional cell.", "The remaining notes are on the crystal's structure and ground state.", "The gap in r²SCAN+rVV10 is typically 20 to 30% too narrow, by our tests."], "structure": {"cell": {"a": 7.985, "b": 4.603, "c": 8.001, "beta": 109.37}, "sites": [["Sr", "1a", 0, 0, 0], ["Sr", "1f", 0, 0.5, 0.5], ["Ca", "1e", 0.5, 0.5, 0], ["Sn", "1g", 0.5, 0, 0.5], ["Te", "2m", 0.2627, 0, 0.7546], ["Te", "2n", 0.2622, 0.5, 0.2529]], "relaxed_in": "r²SCAN+rVV10", "starting_structure": "a calculated one from the Alexandria database"}, "values": {"electron_mass_mₑ": 0.4, "electron_masses_by_direction_mₑ": {"along b": 0.34, "at 3° from [101]": 0.35, "at 3° from [10−1]": 0.57}, "electron_density_of_states_mass_mₑ": 0.68, "effective_density_of_conduction_states_at_300_K_per_cm3": 1.4e+19, "conduction_bottom_at": "Γ", "distance_to_the_next_conduction_band_eV": 0.0, "hole_mass_mₑ": 1.2, "hole_masses_by_direction_mₑ": {"at 15° from the normal to the ab plane": 0.63, "along b": 1.6, "at 15° from a": 3.2}, "hole_density_of_states_mass_mₑ": 1.5, "effective_density_of_valence_states_at_300_K_per_cm3": 4.4e+19, "valence_top_at": "zone-boundary point k = (0, 0, 0.5)", "distance_to_the_next_valence_band_eV": 0.57}, "ground_state": {"method": "r²SCAN+rVV10", "program": "dft", "energy_above_hull_meV_per_atom": 35, "magnetic_order": "none"}, "run_times": {"this_property": ["r²SCAN+rVV10 single point with band energies, 6 runs (8 atoms, 32 k-points): from 7 s (bands at 63 k-points) to 15 s (bands at 320 k-points) on 16 vCPUs (AMD EPYC), summing to 63 s.", "BoltzTraP2, band interpolation and Boltzmann transport (8 atoms, 4 bands, 652 irreducible k-points): 21 s on 4 vCPUs (AMD EPYC).", "Together these used 18 vCPU-minutes."]}}